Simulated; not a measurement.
{"property": "segregation of a dopant, solute or vacancy to a planar fault", "host": "Cu", "host_structure": "fcc", "fault": "intrinsic stacking fault on (1 1 1)", "guest": "Y on a site of Cu", "series": ["Guests on sites of Cu at the intrinsic stacking fault on (1 1 1) in fcc Cu"], "definition": "A segregation energy is that of the cell with the guest at a site, less that with it at the reference, 11.4 Å from the fault's middle. A negative one means that the fault binds the guest.", "method": "r²SCAN, with plane waves and PAW, in a fixed periodic cell of 132 sites, in which the faults lie 23 Å apart and the guest 8.8 Å from its images. The learned potential PET-MAD, which knows no charge, relaxed 15 starts, with the guest or its neighbours pushed off each site. r²SCAN relaxed every atom, from each ideal site, keeping each start's symmetry. The plane waves faded out smoothly about a cutoff of 450 eV, with Gaussian smearing of 0.2 eV, and energies are taken to zero width. It was relaxed on 4×4×1 k-points, and its energy is on 7×7×2. The DFT code's search for lower electronic states ran on each final structure, on the coarser mesh, and included magnetic ones. PBEsol and RPBE repeated the main sites as single points on r²SCAN's structures, at 360 and 360 eV. The structures were scaled by 0.997 for PBEsol and 1.027 for RPBE, which brings the pure host to that functional's own volume. There is no spin–orbit coupling, and no vibration or temperature. Neighbours are listed out to 3.08 Å, or to 1.22 times the nearest one's distance if that is more.", "known_errors": "No segregation energy has been checked directly. The changes that they imply in an intrinsic fault's energy missed their check against four measured alloys of Cu and Ag, with 5 to 10% of solute: all fell, as measured, but the median error was 75% (8 mJ/m²), and the three of Cu fell too far. Wider or longer cells, or denser k-meshes, moved the energies of ten substitutional solutes in nonmagnetic elemental metals by 0.005 eV (5%) on average, and at most by 0.02. Larger cells weren't tried in compounds. A search with three times the starts and no symmetry changed one of 13 cases drawn at random, none of them an interstitial, by over 0.01 eV. That was Ni in TiN, by 0.06, which can leave its site in several directions. A metal's expansion is an estimate, corrected by the finer mesh's stress and a guessed stiffness, and can differ by 0.05 Å from its relaxed structure's.", "segregation_energy_on_the_site_nearest_the_fault's_middle_eV": {"r2SCAN": -0.084, "PBEsol": -0.081, "RPBE": -0.07}, "agreement": "The methods agree on the sign. They span 0.014, or 18% of their mean size.", "sites": [{"height_ang": -1.04, "segregation_energy_eV": {"r2SCAN": -0.084, "PBEsol": -0.081, "RPBE": -0.07}, "r2SCAN": {"without_the_guest": {"stacking": "hexagonal", "neighbours_ang": "9 Cu at 2.529, 3 Cu at 2.535", "bader_charge_e": 0.0}, "neighbours_ang": "6 Cu at 2.658, 3 Cu at 2.694, 3 Cu at 2.707", "move_off_the_site_ang": 0.01, "bader_charge_e": 1.52, "segregation_on_the_coarser_mesh_eV": -0.062}}, {"height_ang": -3.1, "segregation_energy_eV": {"r2SCAN": -0.041, "PBEsol": -0.04, "RPBE": -0.029}, "r2SCAN": {"without_the_guest": {"stacking": "cubic", "neighbours_ang": "12 Cu at 2.528", "bader_charge_e": 0.0}, "neighbours_ang": "6 Cu at 2.656, 3 Cu at 2.689, 3 Cu at 2.702", "move_off_the_site_ang": 0.02, "bader_charge_e": 1.51, "segregation_on_the_coarser_mesh_eV": -0.037}}, {"height_ang": -5.17, "segregation_energy_eV": {"r2SCAN": -0.004}, "r2SCAN": {"without_the_guest": {"stacking": "cubic", "neighbours_ang": "12 Cu at 2.528", "bader_charge_e": 0.0}, "neighbours_ang": "6 Cu at 2.655, 6 Cu at 2.695", "move_off_the_site_ang": 0.0, "bader_charge_e": 1.51, "segregation_on_the_coarser_mesh_eV": 0.009}}, {"height_ang": -9.3, "segregation_energy_eV": {"r2SCAN": -0.004}, "r2SCAN": {"without_the_guest": {"stacking": "cubic", "neighbours_ang": "12 Cu at 2.528", "bader_charge_e": 0.0}, "neighbours_ang": "6 Cu at 2.656, 6 Cu at 2.695", "move_off_the_site_ang": 0.0, "bader_charge_e": 1.51, "segregation_on_the_coarser_mesh_eV": -0.001}}, {"height_ang": 11.36, "role": "the reference", "stands_at_eV": 0.0, "r2SCAN": {"without_the_guest": {"stacking": "cubic", "neighbours_ang": "12 Cu at 2.528", "bader_charge_e": 0.0}, "neighbours_ang": "6 Cu at 2.656, 6 Cu at 2.696", "move_off_the_site_ang": 0.0, "bader_charge_e": 1.51}}], "change_in_the_fault's_energy_for_each_percent_of_those_sites_mJ_per_m2": {"about": "It's an estimate for dilute guests spread at random, with no segregation. One part sums the energies on the 6 atomic planes of Cu nearest the fault, and is uncertain by about 0.9, from the reference alone. The other is from the fault's own stress, as each per cent changes the lattice by +0.488%, taken as alike along all axes.", "r2SCAN": -5.9, "its_parts": {"from_the_sites": -7.5, "from_the_lattice": 1.6}}, "relaxation_volume_at_the_reference_from_the_cell's_pressure_r2SCAN_ang3": 16.7, "clean_fault_r2SCAN": {"energy_mJ_per_m2": 50.4, "expansion_along_the_normal_ang": 0.01, "volume_for_each_site_ang3": 11.43}, "perfect_crystal_r2SCAN": {"space_group": "Fm-3m (225)", "unstrained_cell_to_which_the_indices_refer": {"a_ang": 3.576, "b_ang": 3.576, "c_ang": 3.576, "alpha": 90.0, "beta": 90.0, "gamma": 90.0}, "bulk_modulus_at_fixed_shape_and_sites_GPa": 162}, "structures_r2SCAN": {"about": "The atoms are those nearest the guest, in Å from it, with z along the fault's normal.", "cell_ang": [[7.585, -4.379, 0.0], [0.0, 8.759, 0.0], [0.0, 0.0, 22.719]], "at_a_height_of_-1.04_ang": ["Y 0.000 0.000 0.000", "Cu 1.363 2.282 -0.013", "Cu 2.658 0.039 -0.013", "Cu -1.295 -2.321 -0.013", "Cu 1.295 -2.321 -0.013", "Cu -2.658 0.039 -0.013", "Cu -1.363 2.282 -0.013", "Cu 1.345 0.777 2.201", "Cu 0.000 -1.553 2.201", "Cu -1.345 0.777 2.201", "Cu 1.334 0.770 -2.225", "Cu 0.000 -1.541 -2.225", "Cu -1.334 0.770 -2.225", "Cu -2.488 -1.437 2.064", "Cu 2.488 -1.437 2.064", "Cu 0.000 2.873 2.064", "Cu -2.486 -1.435 -2.074", "Cu 2.486 -1.435 -2.074", "Cu 0.000 2.871 -2.074", "Cu 0.000 0.000 4.171", "Cu -3.761 -2.171 -0.010", "Cu 0.000 4.343 -0.010", "Cu 3.761 -2.171 -0.010", "Cu 1.262 -3.685 2.090", "Cu -2.560 2.935 2.090", "Cu 1.256 -3.687 -2.109", "Cu -2.565 2.931 -2.109", "Cu -1.266 -0.731 -4.206", "Cu 0.000 1.462 -4.206", "Cu 1.266 -0.731 -4.206"], "at_the_reference": ["Y 0.000 0.000 0.000", "Cu 1.328 2.300 0.000", "Cu 2.656 0.000 0.000", "Cu -1.328 -2.300 0.000", "Cu 1.328 -2.300 0.000", "Cu -2.656 0.000 0.000", "Cu -1.328 2.300 0.000", "Cu 1.336 0.771 -2.211", "Cu -1.336 -0.771 2.211", "Cu 1.336 -0.771 2.211", "Cu 0.000 -1.543 -2.211", "Cu 0.000 1.543 2.211", "Cu -1.336 0.771 -2.211", "Cu 2.497 1.441 2.069", "Cu -2.497 -1.441 -2.069", "Cu 0.000 -2.883 2.069", "Cu 2.497 -1.441 -2.069", "Cu -2.497 1.441 2.069", "Cu 0.000 2.883 -2.069", "Cu 3.793 2.190 0.000", "Cu 0.000 4.379 0.000", "Cu 3.793 -2.190 0.000", "Cu 2.558 -2.931 2.093", "Cu 1.260 -3.681 -2.093", "Cu -1.260 3.681 2.093", "Cu -2.558 2.931 -2.093", "Cu 1.266 0.731 4.191", "Cu -1.266 -0.731 -4.191", "Cu 0.000 -1.462 4.191", "Cu 1.266 -0.731 -4.191"]}, "run_times": ["r²SCAN relaxation of the perfect crystal, in the DFT code (1 atoms): 12 s on 8 vCPUs (AMD EPYC).", "r²SCAN relaxation of a fault, with single points of it and of the perfect crystal, in the DFT code (11 atoms): 221 s on 16 vCPUs (AMD EPYC).", "a search of a guest's sites and forms on the learned potential PET-MAD (132 atoms): 47 s on 16 vCPUs (AMD EPYC).", "r²SCAN runs of the wide cell without a guest, in the DFT code, 2 runs (132 atoms): 41 to 160 s each on 16 vCPUs (AMD EPYC).", "r²SCAN relaxation and single point of a guest at one site, in the DFT code, 5 runs (132 atoms): 612 to 1,274 s each on 16 vCPUs (AMD EPYC).", "PBEsol search for the perfect crystal's volume, in the DFT code (1 atoms): 4 s on 8 vCPUs (AMD EPYC).", "PBEsol single points on r²SCAN's structures, in the DFT code, 3 runs (132 atoms): 351 to 682 s each on 16 vCPUs (AMD EPYC).", "RPBE search for the perfect crystal's volume, in the DFT code (1 atoms): 6 s on 8 vCPUs (AMD EPYC).", "RPBE single points on r²SCAN's structures, in the DFT code, 3 runs (132 atoms): 226 to 583 s each on 16 vCPUs (AMD EPYC)."]}